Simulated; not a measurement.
{"formula": "CaZnSn", "space_group": "Pnma", "property": "optical response and colour of a metal", "method": {"name": "r²SCAN", "program": "dft", "known_error": "In our tests on 21 metals, its reflectance near 633 nm missed the measured one by 4 percentage points in the median, but by 19 to 28 in copper, TiN and AuAl₂, and in an earlier test by 38 in VN."}, "notes": ["The spectrum is that of independent particles, without local fields or spin–orbit coupling. The free electrons' damping isn't calculated, but taken as 0.1 eV. The transitions between bands are smeared by 0.1 eV, and their lifetimes, which would smooth peaks and dips, are left out.", "A reflectance is a flat surface's at normal incidence, and the colour is that of its mirror reflection in daylight. They and ε are means over polarisations. The film is free-standing and has that mean ε, and the sunlight is AM1.5G. The sphere is far smaller than the wavelength, and a value for a range is a mean over photon energy.", "The lowest plasmon is taken as the first energy at which ε₁ rises through zero with an ε₂ under 2, or under 5 if that zero is sharp. The strongest peak of energy loss can lie far higher. Over 8 eV ε₁ often grazes zero, so the plasmon can be many eV wide, and another zero could have counted. Its energy hasn't been tested against measurement."], "caution": "The crystal's structure or ground state is in some doubt; see the notes after the results.", "values": {"unscreened_plasma_energy_of_free_electrons_eV": 2.46, "least_unscreened_plasma_energy_over_polarisations_eV": 2.04, "polarisation_of_plasmon_and_onset": "along b", "lowest_plasmon_eV": 12.92, "interband_onset_eV": null, "reflectance_percent": {"450 nm": 58, "550 nm": 58, "633 nm": 53, "650 nm": 53}, "permittivity_at_633_nm": {"ε1": 14, "ε2": 26}, "interband_ε2": {"0.5 eV": 11, "0.75 eV": 6.8, "1 eV": 9.0, "1.25 eV": 23, "1.5 eV": 25, "2 eV": 27, "3 eV": 19, "5 eV": 5.1}, "colour_CIELAB": {"L*": 80, "a*": -2, "b*": -1, "C*": 3}, "sunlight_absorbed_by_an_opaque_piece_percent": 47, "daylight_through_a_10_nm_film_percent": 14, "width_of_hyperbolic_range_eV": 0.09, "absorption_of_a_small_sphere_in_water_um2_per_um3": {"400 to 700 nm": 10, "700 to 1350 nm": 2.9}, "mean_interband_ε2_from_800_to_2500_nm": 15}, "structure": {"cell": {"a": 7.678, "b": 4.647, "c": 7.988}, "sites": [["Ca", "4c", 0.0017, 0.25, 0.2101], ["Zn", "4c", 0.3256, 0.25, 0.9166], ["Sn", "4c", 0.2142, 0.25, 0.5908]], "relaxed_in": "r²SCAN", "starting_structure": "a calculated one from the Open Quantum Materials Database"}, "ground_state": {"method": "r²SCAN", "program": "dft", "energy_above_hull_meV_per_atom": 23, "magnetic_order": "none"}, "notes_on_the_results": {"notes": ["The free electrons' plasma energy is 2.46 eV (2.0 along a, 2.9 along b and 2.4 along c). The plasmon is given for light polarised along b, where the crystal conducts best. That polarisation's ε₁ first rises through zero at 0.70 eV, but with an ε₂ of 8.7 that is too damped to count as a plasmon. The lowest zero that is sharp, or has little loss, is the plasmon at 12.92 eV.", "Up to 8 eV, the mean ε₂ of the transitions between bands has local peaks of 28 at 1.4 eV and 30 at 2.2 eV. For light polarised along b, the ε₂ of the transitions between bands is already over 1 at 0.3 eV, the lowest energy that is looked at, so no onset is given. A clear window, in which it stays under 1 just above the plasmon, is looked for only where the plasmon lies under 5 eV.", "At 633 nm, depending on the polarisation, it reflects 54% along a, 51% along b and 55% along c, a contrast of 4 points.", "The absorption of a small sphere of it in water has no strong, clear peak between 0.5 and 5 eV, but rises to 103 μm² per μm³ by 5 eV. The sphere's plasmon needs ε₁ near −3.5 and a small ε₂.", "From 0.48 eV to 0.57 eV the crystal is hyperbolic: ε₁ is negative for one polarisation and positive for another, and in both larger in size than ε₂. The loss matters least at 0.50 eV, where ε is 10 + 7.4i along a, −25 + 18i along b and −5.8 + 21i along c. Its lower end is set by the positive ε₁, and just beyond it ε is 7.3 + 8.2i along a. Its upper end is set by the negative ε₁, and just beyond it ε is −12 + 12i along b.", "The remaining notes are on the crystal's structure and ground state.", "The crystal lies 23 meV per atom above another structure of this formula, a measured one (COD 1527393) in space group P6_3mc."]}, "run_times": {"this_property": ["r²SCAN single point with independent-particle optics (12 atoms, 224 k-points, 112-point k-mesh for the optics, 174 bands, k·p interpolation between the k-points): 3.2 min on 4 vCPUs (Intel Xeon)."]}}